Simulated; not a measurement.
{"formula": "Ba2GaHP4O14", "space_group": "P-1", "property": "electronic permittivity and Born charges", "method": {"name": "HSE06 perturbation theory, with the ions held, on the structure from r²SCAN", "program": "dft", "known_error": "In our tests of HSE06 on 19 crystals without moments, the electronic permittivity was typically 2% from the measured one, and at worst 35% too low, but no tested crystal was molecular or hydrogen-bonded."}, "notes": ["The indices and the reflectance, at normal incidence, hold well below the gap and above the vibrations, and the polarisability is by Clausius and Mossotti's relation. A single permittivity is a mean over directions, and the single index and the reflectance follow from the mean electronic permittivity. The principal indices are listed lowest first, and the birefringence is their spread.", "Tensors have x along a and y in the plane of a and b, and a Born tensor is that of the atom at its site's listed position, with a row for each direction of the field. An element's sites are numbered in the structure's order.", "The remaining notes are on the crystal's structure and ground state.", "The gap in r²SCAN is typically 20 to 30% too narrow, by our tests."], "caution": "Some of these results are doubtful; see the notes after them.", "values": {"electronic_permittivity": 2.72, "refractive_index": 1.65, "principal_refractive_indices": [1.631, 1.648, 1.671], "birefringence": 0.04, "reflectance_below_the_gap": 0.06, "electronic_polarisability_Å3_per_formula_unit": 24.2, "electronic_permittivity_tensor": [[2.72, 0.06, -0.02], [0.06, 2.73, -0.01], [-0.02, -0.01, 2.72]], "born_charges_e": [{"site": "Ba", "mean": 2.74, "tensor": [[2.7, 0.03, -0.05], [0.14, 2.76, 0.06], [-0.02, 0.13, 2.76]]}, {"site": "Ga", "mean": 3.41, "tensor": [[3.75, 0.36, -0.1], [-0.18, 3.05, -0.33], [0.39, -0.15, 3.42]]}, {"site": "H", "mean": 1.18, "tensor": [[0.92, 1.27, -0.11], [0.81, 2.18, -0.28], [-0.25, -0.67, 0.45]]}, {"site": "P1", "mean": 3.58, "tensor": [[3.44, 0.05, -0.06], [0.33, 3.44, -0.01], [-0.32, 0.17, 3.86]]}, {"site": "P2", "mean": 3.47, "tensor": [[3.61, -0.17, -0.07], [-0.08, 3.46, 0.23], [-0.21, -0.14, 3.35]]}, {"site": "O1", "mean": -1.83, "tensor": [[-1.83, -0.83, 0.63], [-0.64, -1.98, 0.23], [0.76, 0.39, -1.69]]}, {"site": "O2", "mean": -1.71, "tensor": [[-2.4, -0.55, 0.18], [-0.45, -1.52, 0.26], [0.2, 0.31, -1.21]]}, {"site": "O3", "mean": -1.7, "tensor": [[-1.37, -0.03, -0.43], [0, -1.47, 0.19], [-0.4, 0.15, -2.28]]}, {"site": "O4", "mean": -1.71, "tensor": [[-1.81, 0.54, -0.34], [0.53, -1.57, 0.14], [-0.38, 0.21, -1.76]]}, {"site": "O5", "mean": -1.68, "tensor": [[-1.63, -0.48, -0.41], [-0.61, -1.71, -0.15], [-0.39, -0.19, -1.71]]}, {"site": "O6", "mean": -1.67, "tensor": [[-1.61, -0.06, 0.03], [-0.14, -2.16, 0.09], [0.05, 0.14, -1.26]]}, {"site": "O7", "mean": -1.78, "tensor": [[-1.44, 0.7, 0.63], [0.6, -1.88, -0.74], [0.65, -0.77, -2.01]]}]}, "structure": {"cell": {"a": 4.796, "b": 7.635, "c": 8.546, "alpha": 107.99, "beta": 97.06, "gamma": 106.26}, "sites": [["Ba", "2i", 0.1582, 0.4728, 0.7411], ["Ga", "1a", 0, 0, 0], ["H", "1b", 0, 0, 0.5], ["P", "2i", 0.3757, 0.1698, 0.375], ["P", "2i", 0.4491, 0.8165, 0.1383], ["O", "2i", 0.1546, 0.1482, 0.4888], ["O", "2i", 0.2235, 0.1316, 0.8682], ["O", "2i", 0.2552, 0.2031, 0.2158], ["O", "2i", 0.2559, 0.8387, 0.9945], ["O", "2i", 0.3317, 0.671, 0.5304], ["O", "2i", 0.3357, 0.6119, 0.1401], ["O", "2i", 0.4176, 0.9586, 0.3131]], "relaxed_in": "r²SCAN", "starting_structure": "a measured one from the Crystallography Open Database"}, "ground_state": {"method": "r²SCAN", "program": "dft", "energy_above_hull_meV_per_atom": 0, "magnetic_order": "none"}, "notes_on_the_results": {"notes": ["The structure's stability wasn't tested in HSE06. In r²SCAN a vibration at Γ is imaginary, at 597i cm⁻¹."]}, "run_times": {"this_property": ["HSE06 single point (22 atoms, 12 k-points): 11 s on 16 vCPUs (AMD EPYC).", "HSE06 DFPT permittivity and Born charges with their ground state (22 atoms, 12 k-points, further k-points of its own for the field's response): 86 s on 16 vCPUs (Intel Xeon).", "Together these used 26 vCPU-minutes."]}}